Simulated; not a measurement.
{"formula": "Ca2CoPt4Ge3", "space_group": "P-4m2", "property": "orbital make-up of the electronic states", "method": {"name": "r²SCAN, with Löwdin's projections of the states", "program": "our DFT code", "known_error": "In our tests on 61 crystals, our DFT code and VASP agreed within 0.05 eV on a centre and 1 point on a share nine times in ten, but another choice of orbitals often changes a share by 10 to 60% of itself, and typically moves a centre by 0.1 eV, or by 0.3 for an early metal's d and 0.7 for a metal's p."}, "notes": ["Our DFT code projects the states on free atoms' orbitals, made orthogonal by Löwdin's method, and our own script averages over energy, so counts and shares are approximate.", "A shell's centre is the mean energy of the middle 80% of its filled states, over all its element's atoms, and its marks are the means around their 10% and 90% points. Its count includes its share of the bonds, so a formally empty shell has one too.", "Energies are from the Fermi level, and states are counted down to −12 eV, or −17 for Ge 4s and Ge 4p. A shell may have gaps between its marks, so its centre is a mean and needn't be a level. Weight in a distant band can pull a mark far out, and the centre too.", "Densities of states are of both spins, and are converged to about 5%, except beside narrow peaks and in dips. Those at the Fermi level are averaged over about 0.1 eV, so beside a steep edge they take in its tail.", "The rest of the states lies in shells that aren't named, such as most elements' outer s, or in no orbital, as between the atoms. Most metals' empty p shells aren't projected on, so their neighbours' counts and shares take in part of that weight.", "The empty d shell of Ca is projected on for the shares, and not for the counts.", "The d shell of Ca is wide enough to take in part of the neighbours' states, so its weight at the Fermi level can be too high.", "These states are calculated without spin–orbit coupling, which would split Pt 5d.", "The remaining notes are on the crystal's structure and ground state.", "r²SCAN puts the magnetic metals Cr, Fe and Co too low in energy beside many of their compounds, so one that has been made can seem unstable, most of all where that element is among its competing phases.", "r²SCAN can give a metal moments that are too large, or that the real one lacks, and can choose the wrong order."], "caution": "The crystal's structure or ground state is in some doubt; see the notes after the results.", "values": {"filled_shells": {"Co 3d": {"electrons_per_atom": 7.7, "centre_eV": -2.77, "lower_mark_eV": -4.8, "upper_mark_eV": -0.8}, "Pt 5d": {"electrons_per_atom": 9.1, "centre_eV": -4.0, "lower_mark_eV": -5.8, "upper_mark_eV": -2.0}, "Ge 4s": {"electrons_per_atom": 1.5, "centre_eV": -9.38, "lower_mark_eV": -10.9, "upper_mark_eV": -2.6}, "Ge 4p": {"electrons_per_atom": 3.1, "centre_eV": -3.97, "lower_mark_eV": -6.4, "upper_mark_eV": -0.6}}, "states_at_the_fermi_level_per_eV_per_atom": 0.54, "mean_states_per_eV_per_atom_in_ranges_from_the_fermi_level": {"−1.5 to 0 eV": 0.51, "−0.3 to 0 eV": 0.54, "0 to 0.3 eV": 0.52, "0 to 1.5 eV": 0.51}, "shares_at_the_fermi_level_percent": {"Pt 5d": 37, "Ge 4p": 27, "Co 3d": 13, "Ca 3d": 10, "Ge 4s": 2, "the rest": 11}, "states_at_the_fermi_level_per_eV_per_atom_of_its_element": {"Ca 3d": 0.27, "Co 3d": 0.73, "Pt 5d": 0.5, "Ge 4s": 0.032, "Ge 4p": 0.49}}, "structure": {"cell": {"a": 4.157, "c": 10.542}, "sites": [["Ca", "2g", 0, 0.5, 0.2444], ["Co", "1a", 0, 0, 0], ["Pt", "1c", 0.5, 0.5, 0.5], ["Pt", "1d", 0, 0, 0.5], ["Pt", "2g", 0, 0.5, 0.8669], ["Ge", "1b", 0.5, 0.5, 0], ["Ge", "2g", 0, 0.5, 0.6379]], "relaxed_in": "r²SCAN", "starting_structure": "a calculated one from the Alexandria database"}, "ground_state": {"method": "r²SCAN", "program": "our DFT code", "energy_above_hull_meV_per_atom": 44, "magnetic_order": "antiferromagnetic", "kind_of_order_is_decided_in_this_method": false}, "notes_on_the_results": {"notes": ["Within 1.5 eV of the Fermi level the density of states, per eV and atom and averaged over about 0.1 eV, is highest (0.66) at −1.15 eV. Within 1.5 eV of the Fermi level it is lowest (0.36) at −0.90 eV.", "The remaining notes are on the crystal's structure and ground state.", "The magnetic order is undecided, since the lowest states are too close to rank with confidence."]}, "run_times": {"this_property": ["Our DFT code, r²SCAN single point with density of states, 2 runs (20 atoms, 243 k-points, 1,024-point k-mesh for the density of states, spin-polarised): 1.9 min each on 16 vCPUs (AMD EPYC).", "Of these, the runs added for the analysis of the shells (methods run: r²SCAN) used 31 vCPU-minutes.", "Of these, the runs added for the analysis of the Fermi level (methods run: r²SCAN) used 31 vCPU-minutes.", "A calculation may also rest on runs that weren't added for it."]}}